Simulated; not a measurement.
{"formula": "Ca5Al2Ge2N8", "space_group": "Pbcn", "property": "relaxed structure and formation energy", "method": {"name": "r²SCAN", "program": "dft", "known_error": "On compounds other than oxides and halides in our tests, it missed measured formation enthalpies by 0.06 eV per atom and volumes by 1.6% on average. Its competing phases and elements may have used any of our builds. Put on one zero, their energies agreed within 0.13 meV per atom in nine of ten, but about one magnetic run in fifty ended in another state."}, "notes": ["A learned potential took the relaxation's first steps, and DFT finished it. No distortion of lower symmetry was looked for, except any that an order of spins or orbitals brings, so the crystal may be unstable against one.", "The hull is built from a list of measured and predicted phases of these elements, in the same method. Most of those were relaxed by a learned potential and then loosely by DFT, which in a few left the potential's cell as it was.", "A label such as Ca1 counts that element's sites, in the structure's order.", "The formation energy is relative to fcc Ca, fcc Al, diamond Ge and N₂ molecules.", "Our list of phases has no other structure of this formula, so none was compared.", "The gap in r²SCAN is typically 20 to 30% too narrow, by our tests."], "structure": {"cell": {"a": 9.317, "b": 6.212, "c": 15.8}, "sites": [["Ca", "4c", 0, 0.121, 0.25], ["Ca", "8d", 0.1417, 0.1305, 0.5762], ["Ca", "8d", 0.2, 0.1778, 0.8958], ["Al", "8d", 0.1458, 0.4114, 0.7373], ["Ge", "8d", 0.0022, 0.3986, 0.426], ["N", "8d", 0.0185, 0.4133, 0.8359], ["N", "8d", 0.0486, 0.1218, 0.4047], ["N", "8d", 0.1493, 0.4912, 0.0046], ["N", "8d", 0.2315, 0.1433, 0.7321]], "relaxed_in": "r²SCAN", "before_relaxation": {"source": "a guess, made by putting other elements into another crystal's structure, and relaxing or resizing it with learned potentials", "space_group": "Pbcn", "cell": {"a": 9.332, "b": 6.218, "c": 15.808}, "sites": [["Ca", "4c", 0, 0.1245, 0.25], ["Ca", "8d", 0.1425, 0.1305, 0.5768], ["Ca", "8d", 0.1997, 0.1778, 0.8961], ["Al", "8d", 0.1459, 0.4115, 0.738], ["Ge", "8d", 0.0017, 0.3996, 0.426], ["N", "8d", 0.0167, 0.4126, 0.836], ["N", "8d", 0.0466, 0.1229, 0.4043], ["N", "8d", 0.1493, 0.4918, 0.0041], ["N", "8d", 0.2327, 0.1447, 0.7331]]}}, "values": {"formation_energy_eV_per_atom": -1.104, "energy_above_hull_meV_per_atom": 0, "cohesive_energy_eV_per_atom": 4.85, "band_gap_eV": 2.94, "gap_is_direct": true, "least_direct_gap_eV": 2.94, "density_g_per_cm3": 3.72, "volume_Å3_per_atom": 13.45, "magnetic_order": "none", "dimensions_of_bonding": 3, "is_polar": false, "nearest_neighbours_Å": {"Ge–N": 1.8, "Al–N": 1.84, "Ca–N": 2.34}, "neighbours": {"Ca1": "6 N (2 at 2.49, 2 at 2.73 and 2 at 2.91 Å) [2 more N at 3.20 Å]", "Ca2": "6 N at 2.38 to 2.85 Å", "Ca3": "6 N at 2.34 to 2.66 Å [1 more N at 3.24 Å]", "Al": "4 N at 1.84 to 1.96 Å [AlN₄ tetrahedron, angles 90 to 118°]", "Ge": "4 N at 1.80 to 1.97 Å and 1 Ge at 2.66 Å [GeN₄, with angles of 93 to 125°]", "N1": "1 Ge at 1.85 Å, 2 Al at 1.92 and 1.96 Å and 2 Ca at 2.43 and 2.69 Å", "N2": "1 Ge at 1.80 Å and 5 Ca at 2.34 to 2.85 Å", "N3": "2 Ge at 1.88 and 1.97 Å (87° apart) and 4 Ca at 2.38 to 2.64 Å", "N4": "2 Al at 1.84 and 1.85 Å (166° apart) and 4 Ca at 2.60 to 2.91 Å"}, "shortest_distances_of_other_pairs_Å": {"Al–Al": 2.75, "Ca–Ge": 2.86, "Ca–Al": 2.94, "Al–Ge": 3.15, "Ca–Ca": 3.23}, "lowest_mixture_of_other_formulas": [{"formula": "Ca5Ge2N6", "space_group": "C2/m", "share_of_atoms": 0.765, "formation_energy_eV_per_atom": -0.936, "structure_is_by_analogy": true}, {"formula": "AlN", "space_group": "P6_3mc", "share_of_atoms": 0.235, "formation_energy_eV_per_atom": -1.631, "structure_is_from": "the Materials Project"}], "energy_above_that_mixture_meV_per_atom": -4}, "notes_on_the_results": {"notes": ["Through its 6 N, Ca1 shares edges with 6 Ca and 2 Al, and corners with 8 Ca (Ca–N–Ca 113 to 173°), 4 Al and 2 Ge. Through its 6 N, Ca2 shares a face with 1 Ca, edges with 4 Ca, 1 Al and 2 Ge, and corners with 7 Ca (Ca–N–Ca 96 to 173°), 2 Al and 3 Ge. Through its 6 N, Ca3 shares a face with 1 Ca, edges with 6 Ca, 1 Al and 2 Ge, and corners with 3 Ca (Ca–N–Ca 155 to 166°), 2 Al and 3 Ge. Through its 4 N, Al shares edges with 3 Ca and 1 Al, and corners with 6 Ca, 2 Al (Al–N–Al 166°) and 2 Ge. Through its 4 N, Ge shares edges with 4 Ca and 1 Ge, and corners with 7 Ca and 2 Al.", "The relaxed crystal is itself among the listed phases, one built by analogy with a form of Ca₅Al₂Si₂N₈.", "No moments survive from a start with parallel spins.", "The band gap is direct, at Γ."]}, "run_times": {"relaxation_and_ground_state": ["The learned potential PET-MAD, first guess at the structure, which DFT may not use (68 atoms): 23 s on 4 vCPUs (AMD EPYC).", "r²SCAN single point, 2 runs (68 atoms): 16 s (40 k-points) and 19 s (12 k-points, spin-polarised) on 16 vCPUs (AMD EPYC).", "r²SCAN relaxation (68 atoms, 12 k-points, 5 steps): 21 s on 16 vCPUs (Intel Xeon).", "r²SCAN single point with band energies, 2 runs (68 atoms, 12 k-points): 12 s (bands at 4 k-points) and 38 s (bands at 39 k-points) on 16 vCPUs (AMD EPYC).", "Together these used 30 vCPU-minutes."]}}